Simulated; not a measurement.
{"formula": "ZrPt9Sn2", "space_group": "P4/mmm", "property": "electric field gradients and quadrupole couplings", "method": {"name": "r²SCAN", "program": "dft", "known_error": "These runs use's own PAW data, which differ from the ground state's."}, "notes": ["The gradients are for atoms at rest. Vzz is the tensor's principal value of largest size. A coupling is the size of eQVzz/h, for the isotope's tabulated quadrupole moment Q (Stone, IAEA, INDC(NDS)-0833, 2021). A site's number counts its element's sites in the structure's order.", "Spin–orbit coupling is left out, which can move the gradients at and beside Pt and Sn. In our tests it moved some heavy elements' by next to nothing, and Bi's in Bi₂Se₃ by over half."], "caution": "Some of these results are doubtful; see the notes after them.", "values": {"sites": {"Zr": {"Vzz_1e21_V_per_m2": 0.13, "asymmetry": 0.0, "isotope": "91Zr", "quadrupole_coupling_size_MHz": 0.559, "highest_NQR_line_MHz": 0.168}, "Pt1": {"Vzz_1e21_V_per_m2": -9.92, "asymmetry": 0.0, "Vzz_axis": "along c"}, "Pt2": {"Vzz_1e21_V_per_m2": -17.0, "asymmetry": 0.0, "Vzz_axis": "at right angles to c"}, "Pt3": {"Vzz_1e21_V_per_m2": -17.4, "asymmetry": 0.0, "Vzz_axis": "along c"}, "Pt4": {"Vzz_1e21_V_per_m2": -14.1, "asymmetry": 0.08, "Vzz_axis": "at right angles to c"}, "Sn": {"Vzz_1e21_V_per_m2": 1.18, "asymmetry": 0.0}}}, "structure": {"cell": {"a": 4.022, "c": 12.093}, "sites": [["Zr", "1a", 0, 0, 0], ["Pt", "1c", 0.5, 0.5, 0], ["Pt", "2e", 0, 0.5, 0.5], ["Pt", "2h", 0.5, 0.5, 0.333], ["Pt", "4i", 0, 0.5, 0.1638], ["Sn", "2g", 0, 0, 0.3335]], "relaxed_in": "r²SCAN", "starting_structure": "a calculated one from the Alexandria database"}, "ground_state": {"method": "r²SCAN", "program": "dft", "energy_above_hull_meV_per_atom": 0, "magnetic_order": "none"}, "notes_on_the_results": {"notes": ["By Löwdin's projections in the DFT code, Pt2's d orbitals hold 9.08 electrons, and dxy + dx²−y² − (dxz + dyz)/2 − dz² is 0.00, with z along the axis of Vzz; Pt3's d orbitals hold 9.08 electrons, and dxy + dx²−y² − (dxz + dyz)/2 − dz² is 0.00, with z along the axis of Vzz; Pt4's d orbitals hold 9.03 electrons, and dxy + dx²−y² − (dxz + dyz)/2 − dz² is −0.01, with z along the axis of Vzz. These counts move charge from anions to cations, so they compare only between sites with like neighbours, and to about 0.03 electron. A positive imbalance makes Vzz more positive, but uneven p orbitals, which aren't counted, often outweigh it.", "The gradient at Pt1, Pt2, Pt3 and Pt4 is what is left of large parts that cancel.", "At Zr and Sn, a coarser mesh of k-points may change the gradient by up to a quarter, or by 0.04 × 10²¹ V/m² where it is small.", "We haven't compared a gradient at Pt1, Pt2, Pt3 and Pt4 with measurement, so the known error doesn't cover it."]}, "run_times": {"this_property": ["r²SCAN single point with electric field gradients (12 atoms, 968 k-points): 1.7 min on 4 vCPUs (Intel Xeon).", "r²SCAN single point with electric field gradients on a coarser k-mesh as a check (12 atoms, 432 k-points): 28 s on 4 vCPUs (Intel Xeon).", "r²SCAN single point (12 atoms, 432 k-points): 38 s on 4 vCPUs (AMD EPYC).", "Together these used 11 vCPU-minutes."]}}